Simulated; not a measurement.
{"material": "Si/Si₀.₂₅Ge₀.₇₅ on Ge(110)", "family": "junctions of silicon, germanium and tin", "design": {"substrate": "Ge", "face": "110", "first": "Si", "second": "Si0.25Ge0.75"}, "junction": "Si/Si₀.₂₅Ge₀.₇₅ on Ge(110)", "substrate": "Ge", "face": "110", "method": "VASP. Each layer is strained to the substrate's lattice and relaxed in r²SCAN+rVV10. Its band edges are HSE06's, plus the shift that spin–orbit coupling gives the valence edge in r²SCAN. A superlattice of the two, relaxed in r²SCAN, lines them up. An alloy's conduction edge is the centre of its lowest unfolded valley. Its valence edge comes from the centre of its cell's three top levels, split again by the standard three-band formula, with its parents' calculated splitting under this strain and the cell's own strength of spin–orbit coupling.", "check_against_measurements": {"summary": "Against 19 measured junctions on (001), the barrier for holes missed by 0.10 eV on average, which passed narrowly. Most were measured by only one laboratory each, 17 have pure silicon as one side, and only three differ in tin, by up to 10%. The four barriers for electrons all join silicon to alloys with at most 35% germanium, so those in germanium-rich or tin alloys are unchecked, as are junctions of germanium with its tin alloys, the (110) face and the gaps.", "properties": {"barrier for holes": {"bar": "met", "least_change_taken_as_resolved": "0.2 eV"}, "barrier for electrons": {"bar": "missed, with only four measured junctions against the six needed, though those were 0.05 eV off on average", "least_change_taken_as_resolved": "0.2 eV"}}}, "limits": "The atoms are at rest and the interfaces abrupt. Each layer is taken as coherent and uniform, whether or not it could be grown so. This method's gaps are mostly too small, by up to about 0.3 eV in cubic III–V compounds, 0.5 in cubic II–VI ones and 0.9 in ZnO, so it can close a narrow gap that is really open. Against the centre of the top levels in cells of 256 atoms, in r²SCAN without spin–orbit coupling, an alloy's valence edge was mostly within 0.04 eV, but up to 0.12 too low in alloys of very unlike anions, whose highest, partly localised level lay up to 0.18 above it. The small cell also mixes the valleys, so the conduction edge can lie 0.3 eV above the cell's lowest level, and is then uncertain by about 0.1.", "definition": "A barrier is the step in energy that a carrier meets in passing from the first layer into the second, as the mean of the superlattice's two interfaces. For electrons it is the second layer's conduction edge less the first's, and for holes the first layer's valence edge less the second's.", "barriers_eV": {"HSE06": {"electrons": 0.415, "holes": -0.36}, "HSE06 with spin–orbit coupling": {"electrons": 0.415, "holes": -0.409}}, "alignment_as_calculated": "of type II, with electrons in the first layer and holes in the second, whose edges lie 0.44 eV apart", "first_layer": {"material": "Si", "cell": "four atoms", "unstrained_a_by_Vegards_law_A": 5.432, "mean_strain_in_plane_percent": 4.01, "strain_along_growth_axis_percent": -1.6, "mean_tensile_stress_in_plane_GPa": 8.1, "mean_bond_lengths_A": {"Si–Si": 2.403}, "band_gap_eV": {"HSE06": 0.846, "HSE06 with spin–orbit coupling": 0.845}, "HSE06_valleys_above_conduction_edge_eV": {"X": [0.17, 0.17, 0.0], "Δ": [0.0, 0.0, 0.06], "L": [0.55, 0.55, 1.02, 1.02], "Γ": [1.68]}, "r2SCAN_splitting_of_top_two_valence_bands_eV": 0.452, "structure_before_relaxing": {"cell_A": [[3.995, 0.0, 0.0], [0.0, 5.65, 0.0], [0.0, 0.0, 3.751]], "symbols": ["Si", "Si", "Si", "Si"], "positions_A": [[0.0, 0.0, 0.938], [0.0, 1.412, 2.814], [1.998, 2.825, 2.814], [1.998, 4.238, 0.938]]}, "structure_after_relaxing": {"cell_A": [[3.995, 0.0, 0.0], [0.0, 5.65, 0.0], [0.0, 0.0, 3.78]], "symbols": ["Si", "Si", "Si", "Si"], "positions_A": [[0.0, -0.016, 0.945], [-0.0, 1.428, 2.835], [1.998, 2.809, 2.835], [1.998, 4.253, 0.945]]}}, "second_layer": {"material": "Si0.25Ge0.75", "cell": "one special quasirandom structure of 32 atoms", "unstrained_a_by_Vegards_law_A": 5.596, "mean_strain_in_plane_percent": 0.96, "strain_along_growth_axis_percent": -0.56, "mean_tensile_stress_in_plane_GPa": 2.0, "mean_bond_lengths_A": {"Ge–Ge": 2.453, "Si–Ge": 2.417, "Si–Si": 2.376}, "band_gap_eV": {"HSE06": 0.9, "HSE06 with spin–orbit coupling": 0.85}, "HSE06_valleys_above_conduction_edge_eV": {"L": [0.0, 0.0, 0.15, 0.18], "Δ": [0.06, 0.06, 0.09], "X": [0.2, 0.18, 0.15], "Γ": [0.53]}, "splitting_of_top_two_valence_bands_from_its_parents_under_this_strain_eV": 0.086, "small_cells_own_highest_level_above_the_valence_edge_eV": 0.014, "structure_before_relaxing": {"cell_A": [[7.99, 0.0, 0.0], [0.0, 11.3, 0.0], [0.0, 0.0, 7.868]], "symbols": ["Ge", "Ge", "Ge", "Ge", "Ge", "Ge", "Ge", "Si", "Si", "Ge", "Ge", "Ge", "Ge", "Ge", "Ge", "Ge", "Ge", "Ge", "Ge", "Ge", "Ge", "Ge", "Si", "Ge", "Si", "Si", "Ge", "Ge", "Si", "Ge", "Si", "Si"], "positions_A": [[0.0, 0.0, 0.984], [0.0, 1.412, 2.951], [1.998, 2.825, 2.951], [1.998, 4.238, 0.984], [0.0, 0.0, 4.918], [0.0, 1.412, 6.885], [1.998, 2.825, 6.885], [1.998, 4.238, 4.918], [0.0, 5.65, 0.984], [0.0, 7.062, 2.951], [1.998, 8.475, 2.951], [1.998, 9.888, 0.984], [0.0, 5.65, 4.918], [0.0, 7.062, 6.885], [1.998, 8.475, 6.885], [1.998, 9.888, 4.918], [3.995, 0.0, 0.984], [3.995, 1.412, 2.951], [5.993, 2.825, 2.951], [5.993, 4.238, 0.984], [3.995, 0.0, 4.918], [3.995, 1.412, 6.885], [5.993, 2.825, 6.885], [5.993, 4.238, 4.918], [3.995, 5.65, 0.984], [3.995, 7.062, 2.951], [5.993, 8.475, 2.951], [5.993, 9.888, 0.984], [3.995, 5.65, 4.918], [3.995, 7.062, 6.885], [5.993, 8.475, 6.885], [5.993, 9.888, 4.918]]}, "structure_after_relaxing": {"cell_A": [[7.99, 0.0, 0.0], [0.0, 11.3, 0.0], [0.0, 0.0, 7.869]], "symbols": ["Ge", "Ge", "Ge", "Ge", "Ge", "Ge", "Ge", "Si", "Si", "Ge", "Ge", "Ge", "Ge", "Ge", "Ge", "Ge", "Ge", "Ge", "Ge", "Ge", "Ge", "Ge", "Si", "Ge", "Si", "Si", "Ge", "Ge", "Si", "Ge", "Si", "Si"], "positions_A": [[-0.005, -0.004, 0.98], [-0.004, 1.424, 2.96], [2.003, 2.855, 2.977], [2.001, 4.302, 0.983], [-0.035, -0.034, 4.923], [-0.027, 1.453, 6.877], [2.007, 2.861, 6.86], [2.028, 4.275, 4.92], [-0.013, 5.653, 0.975], [-0.005, 7.039, 2.932], [2.028, 8.428, 2.947], [2.006, 9.887, 0.983], [0.02, 5.621, 4.926], [-0.028, 7.068, 6.903], [2.001, 8.451, 6.889], [2.002, 9.88, 4.919], [4.0, 0.001, 0.976], [4.0, 1.417, 2.956], [5.989, 2.838, 2.947], [5.988, 4.272, 0.96], [4.031, -0.028, 4.928], [4.024, 1.448, 6.882], [5.985, 2.846, 6.889], [5.962, 4.249, 4.94], [4.007, 5.673, 1.0], [4.0, 7.017, 2.957], [5.961, 8.443, 2.979], [5.984, 9.858, 0.962], [3.977, 5.645, 4.901], [4.022, 7.046, 6.878], [5.987, 8.467, 6.86], [5.988, 9.851, 4.94]]}}, "superlattice_before_relaxing": {"cell_A": [[7.99, 0.0, 0.0], [0.0, 11.3, 0.0], [0.0, 0.0, 30.857]], "symbols": ["Si", "Si", "Si", "Si", "Si", "Si", "Si", "Si", "Si", "Si", "Si", "Si", "Si", "Si", "Si", "Si", "Si", "Si", "Si", "Si", "Si", "Si", "Si", "Si", "Si", "Si", "Si", "Si", "Si", "Si", "Si", "Si", "Si", "Si", "Si", "Si", "Si", "Si", "Si", "Si", "Si", "Si", "Si", "Si", "Si", "Si", "Si", "Si", "Si", "Si", "Si", "Si", "Si", "Si", "Si", "Si", "Si", "Si", "Si", "Si", "Si", "Si", "Si", "Si", "Ge", "Ge", "Ge", "Ge", "Ge", "Ge", "Ge", "Si", "Si", "Ge", "Ge", "Ge", "Ge", "Ge", "Ge", "Ge", "Ge", "Ge", "Ge", "Ge", "Ge", "Ge", "Si", "Ge", "Si", "Si", "Ge", "Ge", "Si", "Ge", "Si", "Si", "Ge", "Ge", "Ge", "Ge", "Ge", "Ge", "Ge", "Si", "Si", "Ge", "Ge", "Ge", "Ge", "Ge", "Ge", "Ge", "Ge", "Ge", "Ge", "Ge", "Ge", "Ge", "Si", "Ge", "Si", "Si", "Ge", "Ge", "Si", "Ge", "Si", "Si"], "positions_A": [[7.99, 11.284, 0.945], [7.99, 1.428, 2.835], [1.998, 2.809, 2.835], [1.998, 4.253, 0.945], [7.99, 11.284, 4.724], [7.99, 1.428, 6.614], [1.998, 2.809, 6.614], [1.998, 4.253, 4.724], [7.99, 11.284, 8.504], [7.99, 1.428, 10.394], [1.998, 2.809, 10.394], [1.998, 4.253, 8.504], [7.99, 11.284, 12.284], [7.99, 1.428, 14.173], [1.998, 2.809, 14.173], [1.998, 4.253, 12.284], [7.99, 5.634, 0.945], [7.99, 7.078, 2.835], [1.998, 8.459, 2.835], [1.998, 9.903, 0.945], [7.99, 5.634, 4.724], [7.99, 7.078, 6.614], [1.998, 8.459, 6.614], [1.998, 9.903, 4.724], [7.99, 5.634, 8.504], [7.99, 7.078, 10.394], [1.998, 8.459, 10.394], [1.998, 9.903, 8.504], [7.99, 5.634, 12.284], [7.99, 7.078, 14.173], [1.998, 8.459, 14.173], [1.998, 9.903, 12.284], [3.995, 11.284, 0.945], [3.995, 1.428, 2.835], [5.993, 2.809, 2.835], [5.993, 4.253, 0.945], [3.995, 11.284, 4.724], [3.995, 1.428, 6.614], [5.993, 2.809, 6.614], [5.993, 4.253, 4.724], [3.995, 11.284, 8.504], [3.995, 1.428, 10.394], [5.993, 2.809, 10.394], [5.993, 4.253, 8.504], [3.995, 11.284, 12.284], [3.995, 1.428, 14.173], [5.993, 2.809, 14.173], [5.993, 4.253, 12.284], [3.995, 5.634, 0.945], [3.995, 7.078, 2.835], [5.993, 8.459, 2.835], [5.993, 9.903, 0.945], [3.995, 5.634, 4.724], [3.995, 7.078, 6.614], [5.993, 8.459, 6.614], [5.993, 9.903, 4.724], [3.995, 5.634, 8.504], [3.995, 7.078, 10.394], [5.993, 8.459, 10.394], [5.993, 9.903, 8.504], [3.995, 5.634, 12.284], [3.995, 7.078, 14.173], [5.993, 8.459, 14.173], [5.993, 9.903, 12.284], [7.985, 11.296, 16.098], [7.986, 1.424, 18.078], [2.003, 2.855, 18.096], [2.001, 4.302, 16.101], [7.955, 11.266, 20.041], [7.963, 1.453, 21.995], [2.007, 2.861, 21.978], [2.028, 4.275, 20.038], [7.978, 5.653, 16.093], [7.985, 7.039, 18.051], [2.028, 8.428, 18.065], [2.006, 9.887, 16.101], [0.02, 5.621, 20.044], [7.962, 7.068, 22.021], [2.001, 8.451, 22.007], [2.002, 9.88, 20.037], [4.0, 0.001, 16.094], [4.0, 1.417, 18.074], [5.989, 2.838, 18.065], [5.988, 4.272, 16.079], [4.031, 11.272, 20.046], [4.024, 1.448, 22.0], [5.985, 2.846, 22.007], [5.962, 4.249, 20.059], [4.007, 5.673, 16.118], [4.0, 7.017, 18.075], [5.961, 8.443, 18.097], [5.984, 9.858, 16.08], [3.977, 5.645, 20.019], [4.022, 7.046, 21.996], [5.987, 8.467, 21.978], [5.988, 9.851, 20.058], [7.985, 11.296, 23.967], [7.986, 1.424, 25.948], [2.003, 2.855, 25.965], [2.001, 4.302, 23.97], [7.955, 11.266, 27.911], [7.963, 1.453, 29.865], [2.007, 2.861, 29.847], [2.028, 4.275, 27.907], [7.978, 5.653, 23.963], [7.985, 7.039, 25.92], [2.028, 8.428, 25.935], [2.006, 9.887, 23.971], [0.02, 5.621, 27.913], [7.962, 7.068, 29.891], [2.001, 8.451, 29.877], [2.002, 9.88, 27.906], [4.0, 0.001, 23.963], [4.0, 1.417, 25.943], [5.989, 2.838, 25.934], [5.988, 4.272, 23.948], [4.031, 11.272, 27.916], [4.024, 1.448, 29.87], [5.985, 2.846, 29.876], [5.962, 4.249, 27.928], [4.007, 5.673, 23.987], [4.0, 7.017, 25.945], [5.961, 8.443, 25.966], [5.984, 9.858, 23.949], [3.977, 5.645, 27.888], [4.022, 7.046, 29.865], [5.987, 8.467, 29.848], [5.988, 9.851, 27.928]]}, "superlattice_after_relaxing": {"cell_A": [[7.99, 0.0, 0.0], [0.0, 11.3, 0.0], [0.0, 0.0, 30.857]], "symbols": ["Si", "Si", "Si", "Si", "Si", "Si", "Si", "Si", "Si", "Si", "Si", "Si", "Si", "Si", "Si", "Si", "Si", "Si", "Si", "Si", "Si", "Si", "Si", "Si", "Si", "Si", "Si", "Si", "Si", "Si", "Si", "Si", "Si", "Si", "Si", "Si", "Si", "Si", "Si", "Si", "Si", "Si", "Si", "Si", "Si", "Si", "Si", "Si", "Si", "Si", "Si", "Si", "Si", "Si", "Si", "Si", "Si", "Si", "Si", "Si", "Si", "Si", "Si", "Si", "Ge", "Ge", "Ge", "Ge", "Ge", "Ge", "Ge", "Si", "Si", "Ge", "Ge", "Ge", "Ge", "Ge", "Ge", "Ge", "Ge", "Ge", "Ge", "Ge", "Ge", "Ge", "Si", "Ge", "Si", "Si", "Ge", "Ge", "Si", "Ge", "Si", "Si", "Ge", "Ge", "Ge", "Ge", "Ge", "Ge", "Ge", "Si", "Si", "Ge", "Ge", "Ge", "Ge", "Ge", "Ge", "Ge", "Ge", "Ge", "Ge", "Ge", "Ge", "Ge", "Si", "Ge", "Si", "Si", "Ge", "Ge", "Si", "Ge", "Si", "Si"], "positions_A": [[7.983, 11.275, 0.971], [7.988, 1.428, 2.844], [1.997, 2.806, 2.833], [1.997, 4.277, 0.968], [7.991, 11.281, 4.728], [7.989, 1.428, 6.614], [1.997, 2.808, 6.613], [1.997, 4.251, 4.723], [7.99, 11.282, 8.5], [7.989, 1.424, 10.387], [1.997, 2.804, 10.387], [1.997, 4.252, 8.502], [7.99, 11.282, 12.277], [7.99, 1.452, 14.141], [1.998, 2.811, 14.146], [1.996, 4.256, 12.269], [7.98, 5.621, 0.978], [7.988, 7.08, 2.846], [1.996, 8.456, 2.843], [1.999, 9.93, 0.984], [7.99, 5.632, 4.729], [7.989, 7.076, 6.617], [1.997, 8.456, 6.615], [1.997, 9.9, 4.73], [7.989, 5.633, 8.505], [7.99, 7.08, 10.392], [1.997, 8.46, 10.387], [1.997, 9.902, 8.499], [7.989, 5.627, 12.272], [7.99, 7.072, 14.155], [1.997, 8.429, 14.131], [1.997, 9.904, 12.273], [4.002, 11.271, 0.984], [3.996, 1.43, 2.849], [5.992, 2.801, 2.844], [5.992, 4.248, 0.964], [3.993, 11.282, 4.731], [3.994, 1.428, 6.615], [5.992, 2.809, 6.612], [5.992, 4.254, 4.725], [3.994, 11.281, 8.499], [3.994, 1.424, 10.385], [5.992, 2.803, 10.384], [5.992, 4.252, 8.5], [3.994, 11.28, 12.272], [3.995, 1.456, 14.128], [5.991, 2.81, 14.138], [5.993, 4.255, 12.263], [4.004, 5.62, 0.961], [3.997, 7.082, 2.833], [5.993, 8.455, 2.831], [5.991, 9.898, 0.941], [3.994, 5.633, 4.722], [3.994, 7.076, 6.615], [5.992, 8.457, 6.609], [5.992, 9.903, 4.719], [3.995, 5.633, 8.507], [3.994, 7.079, 10.399], [5.992, 8.46, 10.391], [5.992, 9.901, 8.498], [3.995, 5.626, 12.285], [3.995, 7.074, 14.173], [5.993, 8.431, 14.147], [5.993, 9.904, 12.281], [7.993, 11.306, 16.072], [7.988, 1.424, 18.067], [2.004, 2.86, 18.094], [2.002, 4.276, 16.074], [7.952, 11.268, 20.036], [7.962, 1.453, 21.994], [2.007, 2.862, 21.978], [2.03, 4.277, 20.038], [7.989, 5.666, 16.059], [7.987, 7.036, 18.036], [2.03, 8.432, 18.054], [2.005, 9.861, 16.061], [0.02, 5.624, 20.037], [7.962, 7.069, 22.019], [2.002, 8.454, 22.006], [2.002, 9.882, 20.03], [3.993, 0.015, 16.053], [3.999, 1.415, 18.056], [5.989, 2.847, 18.053], [5.988, 4.28, 16.058], [4.034, 11.274, 20.038], [4.026, 1.448, 21.998], [5.986, 2.848, 22.009], [5.961, 4.248, 20.057], [3.996, 5.688, 16.102], [3.997, 7.012, 18.075], [5.959, 8.445, 18.1], [5.986, 9.863, 16.086], [3.978, 5.647, 20.02], [4.023, 7.047, 21.995], [5.988, 8.469, 21.983], [5.989, 9.848, 20.063], [7.986, 11.3, 23.973], [7.987, 1.428, 25.957], [2.003, 2.862, 25.974], [2.002, 4.303, 23.972], [7.954, 11.268, 27.92], [7.962, 1.43, 29.899], [2.006, 2.859, 29.874], [2.031, 4.272, 27.923], [7.979, 5.655, 23.962], [7.986, 7.036, 25.923], [2.03, 8.428, 25.943], [2.007, 9.888, 23.975], [0.022, 5.629, 27.926], [7.962, 7.076, 29.91], [2.003, 8.482, 29.921], [2.003, 9.878, 27.92], [4.003, 0.005, 23.969], [4.002, 1.422, 25.955], [5.991, 2.846, 25.947], [5.989, 4.274, 23.952], [4.033, 11.276, 27.93], [4.025, 1.42, 29.916], [5.986, 2.845, 29.913], [5.961, 4.247, 27.953], [4.007, 5.674, 23.985], [4.0, 7.014, 25.942], [5.961, 8.442, 25.972], [5.986, 9.857, 23.956], [3.977, 5.653, 27.888], [4.023, 7.052, 29.865], [5.988, 8.496, 29.875], [5.988, 9.848, 27.933]]}, "run_times": ["r²SCAN+rVV10 relaxation of a strained layer in VASP, 2 runs (4 to 32 atoms): 96 to 1,540 s each on 16 vCPUs (AMD EPYC, Intel Xeon).", "r²SCAN and HSE06 levels of a strained layer in VASP, 2 runs (4 to 32 atoms): 27 to 2,216 s each on 16 vCPUs (AMD EPYC, Intel Xeon).", "r²SCAN levels of a strained layer, without and with spin–orbit coupling, in VASP, 2 runs (4 to 32 atoms): 29 to 787 s each on 16 vCPUs (AMD EPYC).", "r²SCAN relaxation of the superlattice in VASP (128 atoms): 1,007 s on 60 vCPUs (AMD EPYC)."]}